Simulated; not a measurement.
{"material": "R-3m Y₂C(0001) on Pnma GeSe(100)", "family": "metals on semiconductors and insulators", "design": {"substrate": "GeSe", "film": "Y2C", "fit": 1}, "method": "One abrupt interface between two stoichiometric slabs in vacuum, at 0 K, with the film strained to the substrate. Indices are on the axes of each space group's standard setting. Each crystal was relaxed beforehand in r²SCAN+rVV10 in VASP. The learned potential PET-MAD ranked its faces and endings, and with D3 chose the arrangement, and but for magnetic metals and some other magnets set the film's thinning and inner displacements and each slab's far face, which DFT holds as they are. r²SCAN+rVV10 in our DFT code (PAW, 480 eV, dipole correction) relaxed up to 6 Å on each side of the interface, and the same atoms of each slab alone, for up to three pairs of endings. The values are those of the pair with the highest work of separation less the cost of its two cuts, which is the potential's less what the bare slabs gain in DFT. Band edges are those of the unstrained bulk crystals in HSE06, plus any spin–orbit shift from r²SCAN in VASP, lined up by the atoms' potentials in each slab's middle, and followed to the interface along any field there.", "check_against_measurements": {"summary": "The barriers were compared with published measurements on 249 pairs, whatever face was measured and with a pair's two barriers related by its measured gap, and were 0.45 eV off for electrons and 0.53 for holes (root mean square), with the largest misses on wide gaps. Their differences between two substrates under one metal beat predicting none, though for electrons only narrowly without the gaps of over 5 eV, but those between two metals on one substrate didn't: they were 0.44 eV off against 0.38, though 70% of those measured at 0.2 eV or more had the right sign. The works were compared with those of 62 pairs, mostly from liquid drops on ceramics or glass and then raised by 28% (the median by which the solid metals' calculated surface energies exceed their liquids' measured surface tensions), and were 0.76 J/m² too high on average, most of all on nitrides, SiC and diamond, and their differences were worse than predicting none (1.04 against 0.54 J/m²). The dipole is unchecked. Where two metals' barriers were calculated to differ by 0.65 eV or more, the measured difference was typically a third of that, so a ranking of metals is the calculation's, and may not hold in real contacts. The 25 electron barriers that were calculated at 0.6 eV or less, with 1.5 eV or more for holes, were 0.5 eV too low on average. About a fifth of the library was added after this comparison: most of its magnets, ordered alloys and semimetals, every crystal of over 24 atoms, and those with Pr, Nd or a noble gas. Eleven electron barriers with those metals, seven of them Cr's, were then 0.77 eV off, or 0.43 without Cr on BN, which was 2.2 eV too low. Three more were stopped unfinished.", "properties": {"electron barrier": {"bar": "missed, with an error in a change of substrate of 0.63 eV, against a bar of 0.40 and 1.31 for predicting no change", "least_change_taken_as_resolved": "0.65 eV"}, "hole barrier": {"bar": "missed, with an error in a change of substrate of 0.80 eV, against a bar of 0.40 and 1.71 for predicting no change", "least_change_taken_as_resolved": "0.8 eV"}}, "failed": {"a barrier's change between two metals on one substrate": "an error of 0.44 eV, against a bar of 0.40 and 0.38 for predicting no change", "work of separation": "an error in a change of 1.04 J/m², against a bar of 0.45 and 0.54 for predicting no change"}}, "known_limit": "Against measurements of liquid metals on crystals with a gap, this method's works of separation did worse than predicting no change. They are those of ideal, clean faces, and can be many times the measured ones, above all on diamond, SiC and nitrides.", "warnings": ["Nothing tests how far the two crystals would react in time, or whether this interface could be grown. Other faces, endings or oxygen contents can give very different values."], "caution": "Some of these results are doubtful; see the notes after them.", "substrate": {"formula": "GeSe", "space_group": "Pnma", "lattice_lengths_A": [10.904, 3.785, 4.571], "face": "(100)", "cells_in_the_ending": 1, "outer_planes_before_relaxing": "GeSe, GeSe at 2.6 Å", "on_the_relaxed_bare_face": "each element's outermost atom lies at a depth of 0.0 Å for Ge and 0.2 Å for Se", "hse06_gap_eV": 1.33, "r2scan_rvv10_gap_without_spin_orbit_coupling_eV": 1.04, "spin_orbit_coupling_included": true, "bare_ionisation_energy_eV": 4.96, "bare_electron_affinity_eV": 3.63}, "film": {"formula": "Y2C", "space_group": "R-3m", "lattice_lengths_A": [3.61, 3.61, 18.305], "face": "(0001)", "cells_in_the_ending": 1, "outer_planes_before_relaxing": "Y, C at 1.3 Å, Y at 2.7 Å", "on_the_relaxed_bare_face": "each element's outermost atom lies at a depth of 0.0 Å for Y and 1.2 Å for C", "note": "The lattice lengths are the unstrained crystal's, and the bare levels the strained film's.", "bare_work_function_eV": 3.91}, "fit": "6 cells of Y₂C(0001) on 4 of GeSe(100), with [1-210] along [010], in 69.2 Å² and 116 atoms; the film is strained by +4.9% and −2.5% in the plane and −0.5% along its normal", "values": {"electron_barrier_eV": 0.23, "hole_barrier_eV": 1.1, "work_of_separation_J_per_m2": 2.08, "shortest_distance_across_A": 2.83, "interface_dipole_eV": 0.05}, "standard_errors": {"electron_barrier_eV": 0.2, "hole_barrier_eV": 0.2, "interface_dipole_eV": 0.2}, "definitions": {"electron_barrier_eV": "The substrate's conduction edge less the Fermi level.", "hole_barrier_eV": "The Fermi level less the substrate's valence edge.", "work_of_separation_J_per_m2": "The energy to part the interface into two relaxed slabs, with the film still strained.", "shortest_distance_across_A": "The shortest distance between an atom of the substrate and one of the film.", "interface_dipole_eV": "How far joining raises the film's levels against the substrate's, from where a common vacuum level puts them.", "standard_errors": "Rough allowances for tied endings, a field in a slab, charge in r²SCAN's bands or a semimetal's gap on the k-mesh. They aren't statistical, and leave out the method's own error."}, "search": ["the learned potential PET-MAD, with D3's dispersion, relaxed 32 placings, and has a work of separation of 2.08 J/m² for this one", "GeSe ends, before relaxing and in one cell of its face, in GeSe, GeSe at 2.6 Å", "Y₂C ends, before relaxing and in one cell of its face, in Y, C at 1.3 Å, Y at 2.7 Å"], "other_endings": [], "bonding": "shortest distance across 2.83 Å (Y–Ge, the film's atom first); contacts within 1.17 times their covalent radii and 0.7 Å of both atoms' shortest: Y–Ge 14.4 per nm² at 2.83–3.45 Å, Y–Se 17.3 per nm² at 2.91–3.17 Å", "structure": {"cell_A": [[3.785, 0.0, 0.0], [0.0, 18.284, 0.0], [0.0, 0.0, 50.4]], "symbols": "Ge Se Se Ge Ge Se Se Ge Ge Se Se Ge Ge Se Se Ge Ge Se Se Ge Ge Se Se Ge Ge Se Se Ge Ge Se Se Ge Ge Se Se Ge Ge Se Se Ge Ge Se Se Ge Ge Se Se Ge Ge Se Se Ge Ge Se Se Ge Ge Se Se Ge Ge Se Se Ge Ge Se Se Ge Ge Se Se Ge Ge Se Se Ge Ge Se Se Ge Y C Y Y C Y Y C Y Y C Y Y C Y Y C Y Y C Y Y C Y Y C Y Y C Y Y C Y Y C Y", "substrate_atoms": 80, "positions_from_the_learned_potential_A": [[2.83, 2.82, 7.4], [0.94, 4.54, 7.61], [2.84, 2.26, 9.87], [0.94, 0.55, 10.09], [2.84, 4.04, 12.92], [0.95, 2.34, 13.18], [2.84, 0.05, 15.41], [0.95, 1.75, 15.68], [2.84, 2.82, 18.37], [0.95, 4.52, 18.64], [2.84, 2.23, 20.86], [0.95, 0.53, 21.13], [2.84, 4.04, 23.82], [0.95, 2.34, 24.09], [2.84, 0.05, 26.32], [0.95, 1.75, 26.58], [2.7, 3.19, 28.64], [0.87, 4.66, 29.62], [0.56, 1.75, 31.96], [2.44, 0.01, 32.02], [2.83, 7.39, 7.4], [0.94, 9.11, 7.61], [2.84, 6.83, 9.87], [0.94, 5.12, 10.09], [2.84, 8.61, 12.92], [0.95, 6.91, 13.18], [2.84, 4.62, 15.41], [0.95, 6.33, 15.68], [2.84, 7.39, 18.37], [0.95, 9.09, 18.64], [2.84, 6.81, 20.86], [0.95, 5.1, 21.13], [2.84, 8.61, 23.82], [0.95, 6.91, 24.09], [2.84, 4.62, 26.32], [0.95, 6.33, 26.58], [2.59, 7.13, 29.24], [0.72, 8.85, 29.58], [2.52, 6.8, 32.13], [1.58, 4.26, 31.97], [2.83, 11.96, 7.4], [0.94, 13.68, 7.61], [2.84, 11.4, 9.87], [0.94, 9.69, 10.09], [2.84, 13.18, 12.92], [0.95, 11.48, 13.18], [2.84, 9.19, 15.41], [0.95, 10.9, 15.68], [2.84, 11.96, 18.37], [0.95, 13.66, 18.64], [2.84, 11.38, 20.86], [0.95, 9.67, 21.13], [2.84, 13.18, 23.82], [0.95, 11.48, 24.09], [2.84, 9.19, 26.32], [0.95, 10.9, 26.58], [2.56, 11.43, 29.43], [0.72, 13.14, 29.7], [2.51, 10.88, 32.09], [0.66, 8.91, 32.04], [2.83, 16.53, 7.4], [0.94, 18.25, 7.61], [2.84, 15.98, 9.87], [0.94, 14.27, 10.09], [2.84, 17.75, 12.92], [0.95, 16.05, 13.18], [2.84, 13.76, 15.41], [0.95, 15.47, 15.68], [2.84, 16.53, 18.37], [0.95, 18.23, 18.64], [2.84, 15.95, 20.86], [0.95, 14.24, 21.13], [2.84, 17.75, 23.82], [0.95, 16.05, 24.09], [2.84, 13.76, 26.32], [0.95, 15.47, 26.58], [0.53, 16.33, 29.47], [2.41, 18.06, 29.57], [0.58, 15.98, 32.17], [0.82, 13.51, 32.09], [0.57, 17.91, 43.0], [2.46, 0.63, 41.73], [0.57, 1.65, 40.34], [2.5, 0.73, 36.93], [0.61, 1.71, 35.67], [0.59, 17.98, 34.3], [2.46, 14.87, 43.0], [0.57, 15.87, 41.73], [2.46, 16.88, 40.34], [0.61, 15.94, 36.9], [2.49, 16.94, 35.64], [2.51, 14.92, 34.21], [0.57, 11.82, 43.0], [2.46, 12.82, 41.73], [0.57, 13.84, 40.34], [2.5, 12.93, 36.93], [0.6, 13.89, 35.61], [0.59, 11.8, 34.32], [2.46, 8.77, 43.0], [0.57, 9.78, 41.73], [2.46, 10.79, 40.34], [0.61, 9.85, 37.01], [2.5, 10.83, 35.74], [2.51, 8.83, 34.35], [0.57, 5.72, 43.0], [2.46, 6.73, 41.73], [0.57, 7.74, 40.34], [2.49, 6.79, 36.94], [0.6, 7.81, 35.68], [0.57, 5.84, 34.24], [2.46, 2.68, 43.0], [0.57, 3.68, 41.73], [2.46, 4.69, 40.34], [0.62, 3.78, 36.88], [2.5, 4.76, 35.58], [2.54, 2.72, 34.22]], "relaxed_positions_A": [[2.83, 2.82, 7.4], [0.94, 4.54, 7.61], [2.84, 2.26, 9.87], [0.94, 0.55, 10.09], [2.84, 4.04, 12.92], [0.95, 2.34, 13.18], [2.84, 0.05, 15.41], [0.95, 1.75, 15.68], [2.84, 2.82, 18.37], [0.95, 4.52, 18.64], [2.84, 2.23, 20.86], [0.95, 0.53, 21.13], [2.84, 4.04, 23.82], [0.95, 2.34, 24.09], [2.84, 0.05, 26.32], [0.95, 1.75, 26.58], [2.64, 3.25, 29.67], [0.72, 5.0, 29.59], [0.52, 1.76, 31.99], [2.38, -0.04, 32.05], [2.83, 7.39, 7.4], [0.94, 9.11, 7.61], [2.84, 6.83, 9.87], [0.94, 5.12, 10.09], [2.84, 8.61, 12.92], [0.95, 6.91, 13.18], [2.84, 4.62, 15.41], [0.95, 6.33, 15.68], [2.84, 7.39, 18.37], [0.95, 9.09, 18.64], [2.84, 6.81, 20.86], [0.95, 5.1, 21.13], [2.84, 8.61, 23.82], [0.95, 6.91, 24.09], [2.84, 4.62, 26.32], [0.95, 6.33, 26.58], [2.54, 7.17, 28.89], [0.69, 8.86, 29.56], [2.63, 6.76, 32.15], [1.75, 4.29, 31.81], [2.83, 11.96, 7.4], [0.94, 13.68, 7.61], [2.84, 11.4, 9.87], [0.94, 9.69, 10.09], [2.84, 13.18, 12.92], [0.95, 11.48, 13.18], [2.84, 9.19, 15.41], [0.95, 10.9, 15.68], [2.84, 11.96, 18.37], [0.95, 13.66, 18.64], [2.84, 11.38, 20.86], [0.95, 9.67, 21.13], [2.84, 13.18, 23.82], [0.95, 11.48, 24.09], [2.84, 9.19, 26.32], [0.95, 10.9, 26.58], [2.54, 11.32, 29.48], [0.68, 13.09, 29.69], [2.59, 10.87, 32.09], [0.66, 8.8, 32.0], [2.83, 16.53, 7.4], [0.94, 18.25, 7.61], [2.84, 15.98, 9.87], [0.94, 14.27, 10.09], [2.84, 17.75, 12.92], [0.95, 16.05, 13.18], [2.84, 13.76, 15.41], [0.95, 15.47, 15.68], [2.84, 16.53, 18.37], [0.95, 18.23, 18.64], [2.84, 15.95, 20.86], [0.95, 14.24, 21.13], [2.84, 17.75, 23.82], [0.95, 16.05, 24.09], [2.84, 13.76, 26.32], [0.95, 15.47, 26.58], [0.48, 16.23, 29.44], [2.36, 17.97, 29.6], [0.56, 15.92, 32.15], [0.56, 13.43, 32.06], [0.61, 17.8, 42.95], [2.5, 0.52, 41.68], [0.62, 1.53, 40.3], [2.49, 0.63, 36.95], [0.59, 1.62, 35.67], [0.56, 17.87, 34.31], [2.51, 14.75, 42.95], [0.61, 15.76, 41.68], [2.51, 16.77, 40.3], [0.6, 15.84, 36.93], [2.48, 16.82, 35.62], [2.49, 14.82, 34.22], [0.61, 11.71, 42.95], [2.5, 12.71, 41.68], [0.62, 13.72, 40.3], [2.52, 12.82, 36.93], [0.61, 13.79, 35.59], [0.65, 11.71, 34.31], [2.51, 8.66, 42.95], [0.61, 9.66, 41.68], [2.51, 10.68, 40.3], [0.64, 9.76, 36.98], [2.53, 10.75, 35.69], [2.53, 8.73, 34.32], [0.61, 5.61, 42.95], [2.5, 6.62, 41.68], [0.62, 7.63, 40.3], [2.52, 6.7, 36.93], [0.64, 7.69, 35.65], [0.64, 5.72, 34.22], [2.51, 2.56, 42.95], [0.61, 3.57, 41.68], [2.51, 4.58, 40.3], [0.62, 3.69, 36.9], [2.53, 4.65, 35.57], [2.49, 2.61, 34.26]], "largest_force_eV_per_A": 0.028}, "notes_on_the_results": {"warnings": ["The Fermi level has reached r²SCAN's own conduction band, whose carriers hold it back, so the barriers are less sure. The edges are read just behind the relaxed atoms.", "The joined cell has rearranged, moving an atom of Se in GeSe by 1.6 Å, and another search could end elsewhere.", "The calculated cell of GeSe differs in shape from its measured one by over 5%, so the fit and the strains may not be the real crystal's."]}, "run_times": ["structure search with the learned potential PET-MAD and D3 (116 atoms): 170 s on 16 vCPUs (AMD EPYC).", "r²SCAN+rVV10 potentials and edges of a bulk crystal in our DFT code (8 atoms): 7 s on 16 vCPUs (AMD EPYC).", "HSE06 band edges of a bulk crystal in our DFT code (8 atoms): 10 s on 16 vCPUs (AMD EPYC).", "r²SCAN+rVV10 relaxation of a slab in our DFT code, 2 runs (80 to 116 atoms): 198 to 2,034 s each on 16 vCPUs (Intel Xeon).", "r²SCAN+rVV10 single point of a slab in our DFT code, 2 runs (80 to 116 atoms): 157 to 381 s each on 16 vCPUs (Intel Xeon).", "r²SCAN+rVV10 relaxation of a slab in our DFT code (36 atoms): 153 s on 16 vCPUs (Intel Xeon).", "r²SCAN+rVV10 single point of a slab in our DFT code (36 atoms): 114 s on 16 vCPUs (Intel Xeon)."]}